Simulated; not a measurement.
{"formula": "Na2CaTiO4", "space_group": "I-42m", "property": "Bader charges", "method": {"name": "r²SCAN, with Bader's analysis of the density", "program": "our DFT code", "known_error": "In our tests on over 100 crystals, our DFT code's and VASP's mean charges of an element differed by 0.01 e in the median, and by about 0.3 e at most, in perchlorates, where our DFT code's match a calculation with all the electrons."}, "notes": ["A Bader charge is not an oxidation state: in a salt it's usually smaller, and in an alloy it also counts how the atoms share the space.", "Our own script averages the atoms' charges, and gives any maximum of the density on a bond between two like atoms of a non-metal or metalloid to those atoms.", "The remaining notes are on the crystal's structure and ground state.", "In a wide-gap oxide of Ti, V, Nb, Ta, Mo or W, the gap in r²SCAN is typically 0 to 15% below the measured edge of absorption, by our tests."], "structure": {"cell": {"a": 4.945, "c": 10.015}, "sites": [["Na", "4d", 0, 0.5, 0.25], ["Ca", "2a", 0, 0, 0], ["Ti", "2b", 0, 0, 0.5], ["O", "8i", 0.2144, 0.2144, 0.3955]], "relaxed_in": "r²SCAN", "starting_structure": "a calculated one, made by putting other elements into a structure from the Materials Project or the Crystallography Open Database and relaxing it with the learned potential PET-OMat"}, "values": {"mean_charges_e": {"Na": 0.86, "Ca": 1.57, "Ti": 2.19, "O": -1.37}, "mean_basin_volumes_Å3": {"Na": 9.1, "Ca": 14.3, "Ti": 8.7, "O": 20.3}}, "ground_state": {"method": "r²SCAN", "program": "our DFT code", "energy_above_hull_meV_per_atom": 83, "magnetic_order": "none"}, "run_times": {"this_property": ["Our DFT code, r²SCAN single point with Bader charges (8 atoms, 400 k-points): 20 s on 4 vCPUs (Intel Xeon)."]}}